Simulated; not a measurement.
{"formula": "SrPt2Ge", "space_group": "Pnma", "property": "electric field gradients and quadrupole couplings", "method": {"name": "r²SCAN", "program": "dft", "known_error": "These runs use's own PAW data, which differ from the ground state's."}, "notes": ["The gradients are for atoms at rest. Vzz is the tensor's principal value of largest size. A coupling is the size of eQVzz/h, for the isotope's tabulated quadrupole moment Q (Stone, IAEA, INDC(NDS)-0833, 2021).", "Spin–orbit coupling is left out, which can move the gradients at and beside Pt. In our tests it moved some heavy elements' by next to nothing, and Bi's in Bi₂Se₃ by over half.", "We haven't compared a gradient at Pt with measurement, so the known error doesn't cover it."], "caution": "Some of these results are doubtful; see the notes after them.", "values": {"sites": {"Sr": {"Vzz_1e21_V_per_m2": 3.76, "asymmetry": 0.83, "isotope": "87Sr", "quadrupole_coupling_size_MHz": 27.7, "highest_NQR_line_MHz": 4.35}, "Pt": {"Vzz_1e21_V_per_m2": 19.6, "asymmetry": 0.92, "Vzz_axis": "at 78° to its shortest bond (to Ge)"}, "Ge": {"Vzz_1e21_V_per_m2": 6.67, "asymmetry": 0.08, "isotope": "73Ge", "quadrupole_coupling_size_MHz": 31.6, "highest_NQR_line_MHz": 5.27}}}, "structure": {"cell": {"a": 7.714, "b": 6.969, "c": 5.92}, "sites": [["Sr", "4c", 0.0205, 0.25, 0.134], ["Pt", "8d", 0.1642, 0.0557, 0.5938], ["Ge", "4c", 0.3652, 0.25, 0.8633]], "relaxed_in": "r²SCAN", "starting_structure": "a calculated one from the Alexandria database"}, "ground_state": {"method": "r²SCAN", "program": "dft", "energy_above_hull_meV_per_atom": 69, "magnetic_order": "none"}, "notes_on_the_results": {"notes": ["By Löwdin's projections in the DFT code, Pt's d orbitals hold 9.08 electrons, and dxy + dx²−y² − (dxz + dyz)/2 − dz² is −0.18, with z along the axis of Vzz. These counts move charge from anions to cations, so they compare only between sites with like neighbours, and to about 0.03 electron. A positive imbalance makes Vzz more positive, but uneven p orbitals, which aren't counted, often outweigh it.", "The gradient at Pt is what is left of large parts that cancel.", "At Sr and Ge, a coarser mesh of k-points may change the gradient by up to a quarter, or by 0.04 × 10²¹ V/m² where it is small.", "Where the asymmetry is near 1, Vzz's sign and axis say little."]}, "run_times": {"this_property": ["r²SCAN single point with electric field gradients (16 atoms, 588 k-points): 1.8 min on 4 vCPUs (Intel Xeon).", "r²SCAN single point with electric field gradients on a coarser k-mesh as a check (16 atoms, 300 k-points): 57 s on 4 vCPUs (Intel Xeon).", "r²SCAN single point (16 atoms, 300 k-points): 24 s on 16 vCPUs (Intel Xeon).", "Together these used 18 vCPU-minutes."]}}